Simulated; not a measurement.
{"formula": "MoSi2", "space_group": "P6_222", "property": "a dopant's or impurity's charge states, levels and formation energy", "of": {"defect": "S on Si's site"}, "series": ["Guests on Si's site in MoSi2 (P6_222)", "S on Si's site in different crystals"], "results": {"r²SCAN": {"method": {"name": "r²SCAN supercell at one k-point, searched from several starting structures in PBEsol, corrected for its size, and set against HSE06's band edges, with the energies of the states that are stable or nearly so from a larger supercell of 162 atoms at four k-points", "program": "VASP 6.6.1 for the supercells and the alignment of the band edges, and our DFT code for the host's permittivities, gap in HSE06 and competing phases, with our own scripts for the search, the relaxations and the size correction", "known_error": "As it's run here, against 16 measured levels of s and p elements on a site (12 in Si or Ge), this method was 0.09 eV off on average, or 7% of the gap (34% at worst), where guessing mid-gap is 31% off. That passed our mark. It gave no value for 2 more. For impurities of all sorts it missed our pass mark in Ge, since it lacked over a fifth of the levels and it often mistook the change from one guest to another: 29 levels were 24% of the gap off on average, and mostly too high. The tests of the method as it's run here weren't blind: the calculation, and our rules for which values count, were refined after results on those cases had been seen, though nothing was fitted to them. Formation energies were checked only for 8 interstitial 3d metals in Si, and were 0.43 eV (16%) from measured ones on average, and mostly too low.", "formation_energies": "They are VASP's, all lowered by 0.01 eV, which is our DFT code's difference from it on single points at a charge of 0, each with its own elements. That is because VASP's PAW files here are lighter."}, "values": {"host_band_gap_in_HSE06_eV": 0.54, "stable_charges": [2, 1, 0, -2], "further_charges_may_be_stable": true, "transition_levels": [{"charges": "+2/+1", "above_valence_band_eV": 0.23, "below_conduction_band_eV": 0.31}, {"charges": "+1/0", "above_valence_band_eV": 0.23, "below_conduction_band_eV": 0.3}, {"charges": "0/-2", "above_valence_band_eV": 0.49, "below_conduction_band_eV": 0.05}], "formation_energy_with_fermi_level_at_valence_band_top_eV": {"+2": 3.08, "+1": 3.31, "0": 3.54, "-2": 4.52, "-4": 5.77}, "formation_energy_with_fermi_level_in_mid_gap_eV": 3.54, "growth_for_these_energies": {"favours_the_defect": "most", "chemical_potentials_from_elements_at_0_K_eV": {"S": -1.29, "Si": -0.49}, "in_equilibrium_with": ["solid MoS₂ from the Materials Project"]}, "unpaired_electrons": {"+2": 0, "+1": 1, "0": 0, "-2": 0}, "capture_of_a_carrier": {"check_of_the_relaxation_energy": {"method": "r²SCAN in VASP, on its own structures, corrected for each cell's size", "in_the_first_supercell_at_one_k_point_eV": 0.19, "in_162_atoms_with_four_k_points_eV": 0.12, "note": "If the defect's level is nearly degenerate, those four can hide a real Jahn–Teller distortion, and that cell's value may itself be too low."}, "doubt": "In r²SCAN a larger supercell with four k-points makes the relaxation energy 37% lower. If the defect's level is nearly degenerate, those four can hide a real Jahn–Teller distortion, and that cell's value may itself be too low. Neither cell's value is known to be right. This capture's own is the first cell's, so it and the distance, Huang–Rhys factor, barrier and emission that go with it can't be trusted. The zero-phonon line doesn't depend on it.", "charge_before": 1, "captures": "electron", "zero_phonon_line_eV": 0.3, "relaxation_energy_eV": 0.19, "mean_phonon_energy_meV": 21, "huang_rhys_factor": null, "classical_barrier_to_nonradiative_capture_eV": null, "emission_peak_if_radiative_eV": null, "emission_width_at_300_K_eV": null}}, "bader_charges": {"method": "Bader's partition of r²SCAN's density in our DFT code, on VASP's structures and spins, in units of e. They are usually much smaller than formal charges.", "doubt": "For this defect, or for many in silicon, our DFT code warned of the partition, or left some electrons in basins without a nucleus. So all these charges may be far off.", "by_the_cell's_charge": {"+2": {"guest": -0.89, "atom_that_it_replaces": -0.09, "nearest_neighbours": [{"element": "Mo", "count": 5, "mean_charge": 0.32, "in_the_perfect_crystal": 0.18}, {"element": "Si", "count": 5, "mean_charge": -0.01, "in_the_perfect_crystal": -0.09}]}, "+1": {"guest": -0.85, "atom_that_it_replaces": -0.09, "nearest_neighbours": [{"element": "Mo", "count": 5, "mean_charge": 0.31, "in_the_perfect_crystal": 0.18}, {"element": "Si", "count": 5, "mean_charge": -0.03, "in_the_perfect_crystal": -0.09}]}, "0": {"guest": -0.91, "atom_that_it_replaces": -0.09, "nearest_neighbours": [{"element": "Mo", "count": 5, "mean_charge": 0.28, "in_the_perfect_crystal": 0.18}, {"element": "Si", "count": 6, "mean_charge": -0.04, "in_the_perfect_crystal": -0.09}]}, "−2": {"guest": -0.95, "atom_that_it_replaces": -0.09, "nearest_neighbours": [{"element": "Mo", "count": 4, "mean_charge": 0.25, "in_the_perfect_crystal": 0.18}, {"element": "Si", "count": 5, "mean_charge": -0.05, "in_the_perfect_crystal": -0.09}]}}}, "second_code": {"method": "Our DFT code repeated the stable states in r²SCAN as single points on VASP's structures and spins, with its own PAW files and its own energies of the elements. It then searched each for a lower electronic state, with the spin free and the atoms held. The structures, the band edges, any change in a larger supercell and any hydrogen-like estimate are taken from the first calculation, so those aren't checked.", "levels_above_valence_band": {"(+2/+1)": {"VASP_eV": 0.23, "dft_eV": 0.24, "difference_as_percent_of_the_gap": 1.3}, "(+1/0)": {"VASP_eV": 0.23, "dft_eV": 0.24, "difference_as_percent_of_the_gap": 1.7}}, "formation_energy_from_the_elements_in_mid_gap": {"VASP_eV": 2.75, "dft_eV": 2.74, "difference_as_percent": -0.4}, "search_by_charge": {"+2": "It found no state more than 0.05 eV lower.", "+1": "It found no state more than 0.05 eV lower.", "0": "It found no state more than 0.05 eV lower.", "−2": "It found no state more than 0.05 eV lower."}}}, "HSE06": {"method": {"name": "HSE06 supercell at one k-point, with the atoms relaxed from where r²SCAN left them after a search in PBEsol, and corrected for its size, with r²SCAN's changes of energy in a larger supercell of 162 atoms at four k-points", "program": "Our DFT code, after the semilocal runs in VASP 6.6.1, with our own scripts for the search, the relaxations and the size correction", "known_error": "As it's run here, against 18 measured levels of s and p elements on a site (13 in Si or Ge), this method was 0.08 eV off on average, or 9% of the gap (36% at worst), and mostly too high, where guessing mid-gap is 32% off. That passed our mark. For impurities of all sorts it missed our pass mark in Ge, since it lacked over a fifth of the levels and it often mistook the change from one guest to another: 30 levels were 24% of the gap off on average, and mostly too high. The tests of the method as it's run here weren't blind: the calculation, and our rules for which values count, were refined after results on those cases had been seen, though nothing was fitted to them."}, "values": {"host_band_gap_eV": 0.54, "stable_charges": null, "transition_levels": [{"charges": "+2/0", "above_valence_band_eV": 0.16, "below_conduction_band_eV": 0.38}, {"charges": "0/-2", "above_valence_band_eV": null, "below_conduction_band_eV": null}, {"charges": "-2/-4", "above_valence_band_eV": null, "below_conduction_band_eV": null}]}}, "DD-RSH-CAM": {"method": {"name": "DD-RSH-CAM supercell at one k-point, with the atoms relaxed from where r²SCAN left them after a search in PBEsol, and corrected for its size, with r²SCAN's changes of energy in a larger supercell of 162 atoms at four k-points", "program": "Our DFT code, after the semilocal runs in VASP 6.6.1, with our own scripts for the search, the relaxations and the size correction", "known_error": "As it's run here, against 16 measured levels of s and p elements on a site (13 in Si or Ge), this method was 0.10 eV off on average, or 10% of the gap (42% at worst), and mostly too high, where guessing mid-gap is 31% off. That passed our mark. It gave no value for 2 more. For impurities of all sorts it missed our pass mark in Ge, since it lacked over a fifth of the levels and it often mistook the change from one guest to another: 30 levels were 23% of the gap off on average, and mostly too high. The tests of the method as it's run here weren't blind: the calculation, and our rules for which values count, were refined after results on those cases had been seen, though nothing was fitted to them."}, "values": {"host_band_gap_eV": 0.36, "stable_charges": null, "transition_levels": [{"charges": "+2/0", "above_valence_band_eV": 0.08, "below_conduction_band_eV": 0.28}, {"charges": "0/-2", "above_valence_band_eV": null, "below_conduction_band_eV": null}]}}}, "agreement": "This defect has no settled list of stable charges in HSE06 or DD-RSH-CAM, so the functionals aren't compared on those, or on whether it has donor or acceptor levels. The one level that can be compared is (+2/0): HSE06 and DD-RSH-CAM put it 30% and 22% of the way up their gaps, and differ by 8% of the gap. Levels that aren't settled in HSE06 and DD-RSH-CAM are left out of this comparison, and may differ more. These results aren't independent: the hybrids start from r²SCAN's structures and spins, or from each other's, and try no other charge, and r²SCAN takes HSE06's band edges.", "formation_energy_from_the_elements_in_mid_gap": {"about": "The guest comes from its element at 0 K, and any atom that it replaces returns to its own, so no compound limits their chemical potentials. The Fermi level is in the middle of HSE06's gap, and each method has its own lowest charge there. The elements have r²SCAN's structures and magnetic orders in each method, but for weak moments and moves worth under 0.05 eV, and any change that r²SCAN found in a larger supercell is added in each. Unless it's noted otherwise, the r²SCAN and rev-vdW-DF2 values are VASP's, shifted by our DFT code's difference from it on single points in r²SCAN. The HSE06 value comes from the same code and supercells as its levels, with no dispersion forces. The rev-vdW-DF2 value comes from single points in VASP on r²SCAN's structures and spins, at each charge within 0.5 eV of the lowest in r²SCAN. HSE06's and rev-vdW-DF2's formation energies haven't been checked against measurements.", "r²SCAN": {"program": "VASP, shifted towards our DFT code", "charge": 0, "energy_eV": 2.74}, "HSE06": {"no_value": "It isn't settled in this method."}, "rev-vdW-DF2": {"program": "VASP, shifted towards our DFT code", "charge": 0, "energy_eV": 2.32}, "agreement": {"on_the_sign": "they agree", "spread_eV": 0.42, "spread_as_percent_of_the_mean_size": 17}}, "explaining_quantities": {"about": "These are for the first supercell, and the charges that came out stable, except those whose energy is only an estimate. Each functional relaxes from the last one's structure, and stops once it's predicted to gain under 8 meV more (16 in r²SCAN, after its first step), so distances may be a few hundredths of an Å off its own minimum, or still the last one's. One k-point can split bonds that should be equal, by as much as 6% for a soft centre in a narrow gap, and so a splitting of that size doesn't show a real distortion. A guest's move off its site may be false too. Orbitals are Kohn–Sham ones at the supercell's one k-point, which misses the band edges, and count from that functional's own valence-band top with no correction for the cell's charge, so they aren't transition levels. The nearest atoms needn't all be bonded.", "host_band_edges_on_r²SCAN's_structure_with_the_mean_potentials_aligned": {"r²SCAN": {"valence_band_top_eV": 0.0, "conduction_band_bottom_eV": 0.16}, "HSE06": {"valence_band_top_eV": -0.21, "conduction_band_bottom_eV": 0.32}}, "host_static_permittivity_in_r²SCAN_principal_values": [47.0, 55.0, 55.0], "r²SCAN": {"moments_and_shares": "within VASP's atomic spheres", "nearest_atoms_of_the_replaced_atom_Å": {"Si": [2.54, 2.56, 2.6, 2.66, 2.68, 3.14, 3.15], "Mo": [2.56, 2.57, 2.63, 2.64, 2.67]}, "by_charge": {"+2": {"no_atom_moved_in_this_functional": true, "nearest_atoms_Å": {"Mo": [2.5, 2.52, 2.57, 2.61, 2.63], "Si": [2.62, 2.66, 2.66, 2.7, 2.74, 3.16, 3.16]}, "guest_off_its_site_Å": 0.02, "largest_move_of_a_host_atom_Å": 0.1, "the_cell's_moment_μB": 0, "highest_filled_orbital": {"eV": -0.37, "percent_on_the_guest": 0}, "lowest_empty_orbital": {"eV": 0.18, "percent_on_the_guest": 6}}, "+1": {"no_atom_moved_in_this_functional": true, "nearest_atoms_Å": {"Mo": [2.53, 2.55, 2.58, 2.62, 2.65], "Si": [2.6, 2.66, 2.67, 2.67, 2.74, 3.15, 3.16]}, "guest_off_its_site_Å": 0.04, "largest_move_of_a_host_atom_Å": 0.09, "the_cell's_moment_μB": 1, "moment_on_the_guest_μB": 0.06, "highest_filled_orbital": {"eV": 0.03, "percent_on_the_guest": 6}, "lowest_empty_orbital": {"eV": 0.17, "percent_on_the_guest": 6}}, "0": {"no_atom_moved_in_this_functional": true, "nearest_atoms_Å": {"Mo": [2.43, 2.51, 2.54, 2.85, 2.89], "Si": [2.49, 2.53, 2.68, 2.77, 2.77, 2.96, 3.15]}, "guest_off_its_site_Å": 0.22, "largest_move_of_a_host_atom_Å": 0.1, "the_cell's_moment_μB": 0, "highest_filled_orbital": {"eV": -0.14, "percent_on_the_guest": 10}, "lowest_empty_orbital": {"eV": 0.38, "percent_on_the_guest": 6}}, "-2": {"nearest_atoms_Å": {"Mo": [2.39, 2.49, 2.56, 2.9, 3.0], "Si": [2.43, 2.6, 2.68, 2.79, 2.8, 3.09, 3.09]}, "guest_off_its_site_Å": 0.33, "largest_move_of_a_host_atom_Å": 0.14, "the_cell's_moment_μB": 0, "highest_filled_orbital": {"eV": 0.02, "percent_on_the_guest": 7}, "lowest_empty_orbital": {"eV": 0.42, "percent_on_the_guest": 4}}}}, "HSE06": {"moments_and_shares": "Hirshfeld's and Voronoi's, in our DFT code", "nearest_atoms_of_the_replaced_atom_Å": {"Si": [2.54, 2.56, 2.6, 2.66, 2.68, 3.14, 3.15], "Mo": [2.56, 2.57, 2.63, 2.64, 2.67]}, "by_charge": {"+2": {"is_settled": false, "nearest_atoms_Å": {"Mo": [2.5, 2.51, 2.56, 2.6, 2.65], "Si": [2.63, 2.66, 2.66, 2.71, 2.75, 3.16, 3.16]}, "guest_off_its_site_Å": 0.02, "largest_move_of_a_host_atom_Å": 0.1, "the_cell's_moment_μB": 0, "highest_filled_orbital": {"eV": -0.38, "percent_on_the_guest": 1}, "lowest_empty_orbital": {"eV": 0.57, "percent_on_the_guest": 6}}, "0": {"is_settled": false, "nearest_atoms_Å": {"Mo": [2.4, 2.47, 2.52, 2.96, 3.0], "Si": [2.44, 2.48, 2.72, 2.79, 2.82, 2.89, 3.16]}, "guest_off_its_site_Å": 0.32, "largest_move_of_a_host_atom_Å": 0.13, "the_cell's_moment_μB": 0, "highest_filled_orbital": {"eV": -0.3, "percent_on_the_guest": 10}, "lowest_empty_orbital": {"eV": 0.78, "percent_on_the_guest": 5}}, "-2": {"is_settled": false, "nearest_atoms_Å": {"Si": [2.32, 2.61, 2.74, 2.8, 2.89, 2.98, 3.1], "Mo": [2.34, 2.46, 2.48, 3.0, 3.13]}, "guest_off_its_site_Å": 0.48, "largest_move_of_a_host_atom_Å": 0.21, "the_cell's_moment_μB": 0, "highest_filled_orbital": {"eV": -0.15, "percent_on_the_guest": 4}, "lowest_empty_orbital": {"eV": 0.77, "percent_on_the_guest": 5}}, "-4": {"is_settled": false, "nearest_atoms_Å": {"Si": [2.15, 2.68, 2.79, 2.91, 2.95, 3.0, 3.05, 3.13], "Mo": [2.36, 2.45, 2.57, 3.17]}, "guest_off_its_site_Å": 0.71, "largest_move_of_a_host_atom_Å": 0.39, "the_cell's_moment_μB": 0, "highest_filled_orbital": {"eV": -0.17, "percent_on_the_guest": 3}, "lowest_empty_orbital": {"eV": 0.8, "percent_on_the_guest": 3}}}}, "DD-RSH-CAM": {"moments_and_shares": "Hirshfeld's and Voronoi's, in our DFT code", "nearest_atoms_of_the_replaced_atom_Å": {"Si": [2.54, 2.56, 2.6, 2.66, 2.68, 3.14, 3.15], "Mo": [2.56, 2.57, 2.63, 2.64, 2.67]}, "by_charge": {"+2": {"is_settled": false, "nearest_atoms_Å": {"Mo": [2.5, 2.52, 2.57, 2.61, 2.64], "Si": [2.63, 2.66, 2.66, 2.7, 2.75, 3.16, 3.16]}, "guest_off_its_site_Å": 0.02, "largest_move_of_a_host_atom_Å": 0.1, "the_cell's_moment_μB": 0, "highest_filled_orbital": {"eV": -0.38, "percent_on_the_guest": 1}, "lowest_empty_orbital": {"eV": 0.35, "percent_on_the_guest": 6}}, "0": {"is_settled": false, "nearest_atoms_Å": {"Mo": [2.42, 2.51, 2.54, 2.88, 2.91], "Si": [2.48, 2.52, 2.69, 2.77, 2.78, 2.95, 3.16]}, "guest_off_its_site_Å": 0.24, "largest_move_of_a_host_atom_Å": 0.11, "the_cell's_moment_μB": 0, "highest_filled_orbital": {"eV": -0.19, "percent_on_the_guest": 10}, "lowest_empty_orbital": {"eV": 0.57, "percent_on_the_guest": 6}}, "-2": {"is_settled": false, "nearest_atoms_Å": {"Mo": [2.39, 2.48, 2.55, 2.92, 3.01], "Si": [2.41, 2.6, 2.68, 2.79, 2.79, 3.07, 3.09]}, "guest_off_its_site_Å": 0.35, "largest_move_of_a_host_atom_Å": 0.15, "the_cell's_moment_μB": 0, "highest_filled_orbital": {"eV": -0.02, "percent_on_the_guest": 7}, "lowest_empty_orbital": {"eV": 0.57, "percent_on_the_guest": 5}}}}}, "structure": {"host": {"relaxed_in": "r²SCAN", "relaxed_by": "our DFT code", "cell": {"a": 4.584, "c": 6.577}, "sites": [["Mo", "3c", 0.5, 0, 0], ["Si", "6i", 0.1639, 0.3278, 0]], "starting_structure": "a calculated one from the Materials Project"}, "defect_in_r²SCAN": {"supercell_vectors_Å": [[0.0, -7.94, -6.577], [0.0, -7.94, 6.577], [-9.168, 0.0, -6.577]], "the_16_nearest_atoms_from_the_guest_by_charge_Å": {"+2": [["Mo", 1.1, 0.66, 2.15], ["Mo", -1.15, 0.66, -2.15], ["Mo", 2.24, -1.28, 0.01], ["Mo", -2.28, -1.27, 0.01], ["Si", 1.13, -0.67, -2.27], ["Mo", -0.03, 2.63, 0.01], ["Si", -1.2, -0.67, 2.28], ["Si", -0.04, -2.66, 0.0], ["Si", 2.31, 1.4, 0.0], ["Si", -2.37, 1.39, 0.01], ["Si", 1.1, -1.97, 2.22], ["Si", -1.15, -1.96, -2.2], ["Si", 1.15, 2.02, -2.2], ["Si", -1.2, 2.02, 2.22], ["Mo", 3.4, 0.68, -2.19], ["Mo", 1.13, -3.28, -2.19]], "+1": [["Mo", -1.17, 0.65, -2.15], ["Mo", 1.11, 0.66, 2.2], ["Mo", 2.23, -1.3, 0.03], ["Si", 1.12, -0.69, -2.24], ["Mo", -0.04, 2.62, 0.02], ["Mo", -2.31, -1.3, 0.03], ["Si", -1.19, -0.68, 2.28], ["Si", -0.05, -2.67, 0.03], ["Si", 2.29, 1.37, 0.02], ["Si", -2.37, 1.36, 0.03], ["Si", -1.15, -1.98, -2.17], ["Si", 1.08, -1.98, 2.22], ["Si", 1.14, 2.0, -2.19], ["Si", -1.21, 1.99, 2.23], ["Mo", 3.4, 0.66, -2.18], ["Mo", 1.11, -3.31, -2.18]], "0": [["Mo", -1.11, 0.82, -2.01], ["Si", 1.19, -0.53, -2.12], ["Mo", -2.23, -1.15, 0.15], ["Si", 0.01, -2.52, 0.16], ["Mo", 2.28, -1.12, 0.16], ["Si", -1.09, -0.49, 2.4], ["Si", -2.27, 1.57, 0.17], ["Si", 2.3, 1.54, 0.17], ["Mo", 1.2, 0.87, 2.43], ["Mo", 0.02, 2.89, 0.15], ["Si", -1.09, -1.84, -2.05], ["Si", 1.13, -1.77, 2.35], ["Si", 1.2, 2.19, -2.03], ["Si", -1.11, 2.14, 2.35], ["Mo", 1.18, -3.13, -2.04], ["Si", -3.44, -0.5, -2.02]], "-2": [["Mo", -0.91, 0.46, -2.16], ["Si", -2.08, 1.24, 0.16], ["Mo", -2.04, -1.42, 0.13], ["Mo", 0.26, 2.54, 0.24], ["Si", 1.36, -0.83, -2.06], ["Si", -0.88, -0.79, 2.41], ["Si", 0.25, -2.77, 0.15], ["Si", 2.52, 1.19, 0.18], ["Mo", 1.4, 0.56, 2.48], ["Mo", 2.6, -1.49, 0.11], ["Si", 1.39, 1.87, -2.03], ["Si", -0.86, -2.14, -2.05], ["Si", -0.91, 1.84, 2.4], ["Si", 1.35, -2.06, 2.31], ["Si", -0.92, 3.15, -2.02], ["Si", -3.24, -0.81, -2.07]]}}}, "notes": {"on all the methods": ["Charges from +2 to −4 were calculated, in a supercell of 72 atoms whose images lie 10.3 Å apart. There, at one mean-value k-point, away from Γ, VASP relaxed 109 defect structures with PBEsol, and then, with r²SCAN, the best at each charge that the defect held. A relaxation stops, often at its first step in the second functional, once it is predicted to gain under 4 meV more in the first or 8 meV in the second (16 after its first step), and that gain is counted. One that runs out of steps may have up to 50 meV left. The size correction (after Kumagai and Oba) uses a static permittivity of 47 to 55 by axis. That permittivity may not be converged. Of the structures in PBEsol, 60 began from random distortions, at charges of +2, +1, 0, −1, −2, −3 and −4. Where PBEsol left other forms near the best there, the lowest few were relaxed in r²SCAN too. That stage, with its finds carried to nearby charges, lowered the first supercell's own state by 0.06 eV at −4. Since the first supercell's size can decide between close structures, one more of them, at a charge of 0, was relaxed in r²SCAN in a larger one too. No clearly lower state came of that.", "Only the nearest neighbours are listed, so longer bonds may be left out.", "Every value leaves out spin–orbit coupling, which in r²SCAN hardly changes the host's gap.", "The host was relaxed with its symmetry kept. On a coarser k-mesh that both codes took, VASP's gap with the supercell's PAW files differs from our DFT code's in HSE06 by +0.002 eV (+0.4%), and in DD-RSH-CAM by −0.005 eV (−1.4%).", "DD-RSH-CAM's share of exact exchange comes from the electronic permittivity in r²SCAN, and wasn't made self-consistent. Fitted to the screening in the random-phase approximation on r²SCAN's bands, its inverse range is 1.50 Å⁻¹.", "The search can still miss a lower structure. In 91 settled defects of a random sample, twelve further random starting structures at each charge that they held lowered the least energy at some Fermi level by over 0.1 eV in 11, in r²SCAN's first supercell. The median of those falls was 0.4 eV (17% of the gap), and the largest 1.9 eV. Counting unstable charges too, 27 of 424 states fell by over 0.1 eV. This record's values include no such further random structures.", "At a charge of −4, the stage with random starts replaced the search's earlier state, for a gain of under 0.5 eV. That earlier state didn't go on to any larger supercell or hybrid, where it could be the lower. ", "To scale any error here, 0.1 eV is 19% of this crystal's gap in HSE06. The tests and other runs of ours that the methods' notes cite mostly used earlier builds of the programs."], "on r²SCAN": ["Aligned by the mean electrostatic potential, HSE06's valence-band top lies 0.21 eV below r²SCAN's, and its conduction-band bottom 0.16 eV above r²SCAN's, whose gap is 0.16 eV with the supercell's settings. Unless it is said below, a deep level stays put while those edges move, so its depth changes by that edge's shift.", "With r²SCAN, VASP also relaxed the states that are stable or nearly so in a larger supercell, of 162 atoms whose images lie 13.2 Å apart, and corrected them likewise. That changed their energies by 0.00 eV at +2, −0.01 eV at +1, +0.03 eV at 0, −0.02 eV at −2 and 0.00 eV at −4. In that cell they and the perfect crystal were last relaxed with four k-points in place of one, which by itself changed their energies by up to 0.11 eV. The results include those changes, while the structures and the relaxation that follows a capture are the first cell's. Any other charge takes the change of the nearest one that was repeated. Counting from the valence-band top, the first cell alone gave (+2/0) at 0.22 eV; (0/−2) unsettled at 0.52 eV.", "The level (0/−2) is where those two charges cross, but the charge −1 may be stable between them, since its hole might trap itself in so polar a crystal, and no distortion that would trap it was calculated. The charge of 0 may not be stable at all, since the state at a charge of −1 may lie lower.", "At a charge of +2, it has 5 Mo at 2.50 to 2.63 Å and 5 Si at 2.62 to 2.74 Å, where Si had 5 Si at 2.55 to 2.67 Å and 5 Mo at 2.57 to 2.67 Å. At a charge of +1, with one unpaired electron and 54% of the atoms' spin on six Mo and one S, it has 5 Mo at 2.53 to 2.65 Å and 5 Si at 2.60 to 2.74 Å, where Si had 5 Si at 2.55 to 2.67 Å and 5 Mo at 2.57 to 2.67 Å. At a charge of 0, it has 5 Mo at 2.43 to 2.89 Å and 6 Si at 2.49 to 2.96 Å, where Si had 6 Si at 2.55 to 3.14 Å and 5 Mo at 2.57 to 2.67 Å. At a charge of −2, it has 4 Mo at 2.39 to 2.90 Å and 5 Si at 2.43 to 2.80 Å, where Si had 5 Si at 2.55 to 2.67 Å and 5 Mo at 2.57 to 2.67 Å (of which 1 Mo is now 3.00 Å away), and lies 0.3 Å off the site.", "At a charge of +1 the defect can capture an electron from the conduction-band bottom, which frees 0.30 eV. The atoms then move, by 2.3 amu^½ Å in mass-weighted distance, and give 0.19 eV to phonons. Of that relaxation, 0.03 eV is the correction for the cell's size, mostly for the ions' polarisation beyond it. The motion and its forces are only those within the cell. By the forces that set off that motion, the phonons' mean energy is 21 meV. Any error in HSE06's gap passes into these energies. In our tests of an earlier version of this method in GaN, emission peaks were 0.15 to 0.9 eV too low, or 4 to 26% of its gap. In r²SCAN a larger supercell with four k-points makes the relaxation energy 37% lower. If the defect's level is nearly degenerate, those four can hide a real Jahn–Teller distortion, and that cell's value may itself be too low. Neither cell's value is known to be right. This capture's own is the first cell's, so it and the distance, Huang–Rhys factor, barrier and emission that go with it can't be trusted. The zero-phonon line doesn't depend on it.", "That near the valence-band top, and at so high a charge, (+2/+1) may not lie in the gap at all, given the error of the correction for the cell's size.", "These further numbers aren't settled. A state at a charge of −1 isn't counted, since a carrier might trap itself more deeply. If it is counted, then by r²SCAN's own states, at +2, +1, 0, −1, −2, −3 and −4, the metastable (−1/−2) lies 0.23 eV below the conduction-band bottom. A carrier in a wide orbital is counted from its band edge there, and moves with it from r²SCAN to HSE06. The energy of so spread an electron depends on the cell. At its one k-point, the perfect crystal's lowest empty level lies 0.42 eV above the conduction-band bottom.", "At a charge of −4, where it isn't stable, the last carriers may be the band's own, which only so small a cell holds near the defect. The level (0/−2) lies inside r²SCAN's own conduction band, and would leave the gap if it moved with that edge to HSE06's. The level (0/−2) lies so near the conduction-band bottom that the charge −2 may not be stable. The charge +1 is stable by only 0.01 eV, which is within this method's error, so it may not be stable at all.", "The chemical potentials rest on energies at 0 K in r²SCAN, by our DFT code, of the elements, the host and any competing phases, each relaxed within its symmetry and searched for lower magnetic states in small cells. Those phases were picked from lists of known and predicted crystals by earlier calculations and learned potentials' estimates, so one may have been missed. Unmeasured cells that seem to be only the host with a little of the guest weren't counted.", "The formation energy depends only on the difference between the two chemical potentials, and other pairs may give the same."], "on HSE06": ["Our DFT code then relaxed the perfect cell and eight of the defect's structures in HSE06, on the same lattice. The perfect cell's atoms hardly moved. The valence-band top and the gap of 0.54 eV are HSE06's by our DFT code for the crystal's own cell, whose atoms were relaxed likewise, but on a k-mesh and with its symmetry kept. That hardly changed the gap.", "At each structure's end our DFT code searched for a lower electronic state, with the net spin free. The atoms were held in that search, so it can miss a state that is lower only once they have moved. For the states that count it found none more than 0.03 eV lower.", "With r²SCAN, VASP also relaxed the states that are stable or nearly so in a larger supercell, of 162 atoms whose images lie 13.2 Å apart, and corrected them likewise. That changed their energies by 0.00 eV at +2, −0.01 eV at +1, +0.03 eV at 0, −0.02 eV at −2 and 0.00 eV at −4. In that cell they and the perfect crystal were last relaxed with four k-points in place of one, which by itself changed their energies by up to 0.11 eV. HSE06 wasn't run in that cell, and its energies at those charges are given the same changes. Any other charge takes the change of the nearest one that was repeated.", "As the Fermi level rises through the gap, the defect's charge seems to go from +2 to 0, then −2, then −4. (+2/0) lies 0.16 eV above the valence-band top and 0.38 eV below the conduction-band bottom. It takes more than one electron at once, but there the charge +1 lies 0.07 eV higher, so near that a negative U isn't shown. (0/−2) isn't settled: at a charge of −1, its hole might trap itself in so polar a crystal, and no distortion that would trap it was calculated. Whatever that state's energy, the charges 0 and −2 cross 0.44 eV above the valence-band top and 0.09 eV below the conduction-band bottom. The charge of 0 may not be stable at all, since the state at a charge of −1 may lie lower. (−2/−4) isn't settled: at a charge of −3, its hole might trap itself in so polar a crystal, and no distortion that would trap it was calculated. Whatever that state's energy, the charges −2 and −4 cross 0.51 eV above the valence-band top and 0.02 eV below the conduction-band bottom. The charge of −2 may not be stable at all, since the state at a charge of −3 may lie lower.", "Counting from the valence-band top, the study from r²SCAN's energies, in the same gap, has (+2/+1) at 0.23 eV; (+1/0) at 0.24 eV; (0/−2) unsettled at 0.49 eV.", "At a charge of +2, it has 5 Mo at 2.50 to 2.65 Å and 5 Si at 2.63 to 2.75 Å, where Si had 5 Si at 2.55 to 2.67 Å and 5 Mo at 2.57 to 2.67 Å. At a charge of 0, it has 3 Mo at 2.40 to 2.52 Å and 6 Si at 2.44 to 2.89 Å, where Si had 5 Si at 2.55 to 2.67 Å and 5 Mo at 2.57 to 2.67 Å (of which 2 Mo are now 2.96 to 3.00 Å away), and lies 0.3 Å off the site. At a charge of −2, it has 4 Si at 2.32 to 2.80 Å and 3 Mo at 2.34 to 2.48 Å, where Si had 5 Si at 2.55 to 2.67 Å and 5 Mo at 2.57 to 2.67 Å (of which 2 Mo are now 3.00 to 3.13 Å away and 1 Si is now 2.89 Å away), and lies 0.5 Å off the site. At a charge of −4, it has 2 Si at 2.15 to 2.68 Å and 3 Mo at 2.36 to 2.57 Å, where Si had 5 Si at 2.55 to 2.67 Å and 5 Mo at 2.57 to 2.67 Å (of which 2 Mo are now 3.17 to 3.34 Å away and 3 Si are now 2.79 to 3.00 Å away), and lies 0.7 Å off the site.", "The defect's own relaxation in HSE06 gained 0.01 eV at +2, 0.01 eV at +1, 0.04 eV at 0, 0.07 eV at −2 and 0.04 eV at −4.", "The following capture's numbers are only for information, and aren't settled, since one of its two states isn't counted as stable. At a charge of +2 the defect can capture an electron from the conduction-band bottom, which frees 0.31 eV. The atoms then move, by 0.9 amu^½ Å in mass-weighted distance, and give 0.11 eV to phonons, so the emission peaks at 0.19 eV. Of that relaxation, 0.03 eV is the correction for the cell's size, mostly for the ions' polarisation beyond it. The motion and its forces are only those within the cell. By the forces that set off that motion, the phonons' mean energy is 34 meV, and so the Huang–Rhys factor is 3.2. That makes the band 0.15 eV wide at half its height in the cold, and 0.19 eV at 300 K. The two states' parabolas cross 0.08 eV up, which is the classical barrier to capture without light. Any error in HSE06's gap passes into these energies. This capture is at the level (+2/+1), 0.23 eV above the valence-band top and 0.31 eV below the conduction-band bottom. That isn't among the levels above, since the state at a charge of +1 misses being stable by 0.07 eV where it comes nearest. In that state, with one unpaired electron and 48% of the atoms' spin on six Mo and one S, it has 5 Mo at 2.51 to 2.66 Å and 5 Si at 2.60 to 2.74 Å, where Si had 5 Si at 2.55 to 2.67 Å and 5 Mo at 2.57 to 2.67 Å.", "That near the valence-band top, and at so high a charge, (+2/0) may not lie in the gap at all, given the error of the correction for the cell's size.", "These further numbers aren't settled. States at a charge of −1 and −3 aren't counted, since a carrier is held only weakly or loosely, and a distortion that wasn't calculated might trap it. If they are counted, then by HSE06's own states, at +2, +1, 0, −1, −2, −3 and −4, the metastable (−1/−2) lies 0.16 eV below the conduction-band bottom, the metastable (−3/−4) lies 0.15 eV below the conduction-band bottom, the uncounted state at a charge of −3 misses being stable by 0.13 eV and the uncounted state at a charge of −1 misses being stable by 0.07 eV."], "on DD-RSH-CAM": ["Our DFT code then relaxed the perfect cell and eight of the defect's structures in DD-RSH-CAM, on the same lattice. The perfect cell's atoms hardly moved. The valence-band top and the gap of 0.36 eV are DD-RSH-CAM's by our DFT code for the crystal's own cell, whose atoms were relaxed likewise, but on a k-mesh and with its symmetry kept. That hardly changed the gap. DD-RSH-CAM's share of exact exchange falls from 100% at short range to 4% at long range, which is the inverse of the crystal's electronic permittivity, and is half way between at 0.3 Å. Where a band edge is made of d levels whose shell isn't full, DD-RSH-CAM's gap can be far too wide: by 1 to 3 eV in the monoxides from MnO to NiO (Liu et al., 2020, J. Phys.: Condens. Matter 32, 015502). In our tests it is 0.7 eV too wide in TiO₂, whose shell is empty, and in LiCoO₂, whose cobalt has no moment, it is 6.5 eV where HSE06 gives 4.2.", "At each structure's end our DFT code searched for a lower electronic state, with the net spin free. The atoms were held in that search, so it can miss a state that is lower only once they have moved. For the states that count it found none more than 0.03 eV lower.", "With r²SCAN, VASP also relaxed the states that are stable or nearly so in a larger supercell, of 162 atoms whose images lie 13.2 Å apart, and corrected them likewise. That changed their energies by 0.00 eV at +2, −0.01 eV at +1, +0.03 eV at 0, −0.02 eV at −2 and 0.00 eV at −4. In that cell they and the perfect crystal were last relaxed with four k-points in place of one, which by itself changed their energies by up to 0.11 eV. DD-RSH-CAM wasn't run in that cell, and its energies at those charges are given the same changes. Any other charge takes the change of the nearest one that was repeated.", "As the Fermi level rises through the gap, the defect's charge seems to go from +2 to 0, then −2. (+2/0) lies 0.08 eV above the valence-band top and 0.28 eV below the conduction-band bottom. It takes more than one electron at once, but there the charge +1 lies 0.02 eV higher, so near that a negative U isn't shown. (0/−2) isn't settled: at a charge of −1, its hole might trap itself in so polar a crystal, and no distortion that would trap it was calculated. Whatever that state's energy, the charges 0 and −2 cross 0.35 eV above the valence-band top and 0.01 eV below the conduction-band bottom. The charge of 0 may not be stable at all, since the state at a charge of −1 may lie lower.", "Counting from the valence-band top, the study from r²SCAN's energies, in HSE06's gap of 0.5 eV, has (+2/+1) at 0.23 eV; (+1/0) at 0.24 eV; (0/−2) unsettled at 0.49 eV. That puts (+2/+1) 0.31 eV and (+1/0) 0.30 eV below HSE06's conduction-band bottom.", "At a charge of +2, it has 5 Mo at 2.50 to 2.64 Å and 5 Si at 2.63 to 2.75 Å, where Si had 5 Si at 2.55 to 2.67 Å and 5 Mo at 2.57 to 2.67 Å. At a charge of 0, it has 5 Mo at 2.42 to 2.91 Å and 6 Si at 2.48 to 2.95 Å, where Si had 6 Si at 2.55 to 3.14 Å and 5 Mo at 2.57 to 2.67 Å. At a charge of −2, it has 3 Mo at 2.39 to 2.55 Å and 5 Si at 2.41 to 2.79 Å, where Si had 5 Si at 2.55 to 2.67 Å and 5 Mo at 2.57 to 2.67 Å (of which 2 Mo are now 2.92 to 3.01 Å away), and lies 0.3 Å off the site.", "The defect's own relaxation in DD-RSH-CAM gained 0.01 eV at +2, 0.00 eV at +1, 0.01 eV at 0, 0.02 eV at −2 and 0.01 eV at −4.", "That near the valence-band top, and at so high a charge, (+2/0) may not lie in the gap at all, given the error of the correction for the cell's size.", "These further numbers aren't settled. States at a charge of −1 and −3 aren't counted, since a carrier is held only weakly or loosely, and a distortion that wasn't calculated might trap it. If they are counted, then by DD-RSH-CAM's own states, at +2, +1, 0, −1, −2, −3 and −4, the metastable (−1/−2) lies 0.04 eV below the conduction-band bottom, the uncounted state at a charge of −3 misses being stable by 0.16 eV and the uncounted state at a charge of −1 misses being stable by 0.04 eV. The energy of so spread an electron depends on the cell. At its one k-point, the perfect crystal's lowest empty level lies 0.40 eV above the conduction-band bottom, and the electron gains up to 0.08 eV by exchange with itself."]}, "run_times": ["HSE06 single point, with a search for lower states, in our DFT code, 2 runs (72 atoms): 204 to 271 s each on 8 vCPUs (AMD EPYC).", "HSE06 relaxation, with a search for lower states, in our DFT code, 9 runs (72 atoms): 83 to 1,290 s each on 8 vCPUs (AMD EPYC, Intel Xeon).", "HSE06 band edges of the host in our DFT code, 2 runs (9 atoms): 5 to 23 s each on 16 vCPUs (AMD EPYC, Intel Xeon).", "HSE06 relaxation of the host's own cell in our DFT code (9 atoms): 14 s on 8 vCPUs (AMD EPYC).", "DD-RSH-CAM single point, with a search for lower states, in our DFT code (72 atoms): 238 s on 8 vCPUs (AMD EPYC).", "DD-RSH-CAM relaxation, with a search for lower states, in our DFT code, 9 runs (72 atoms): 83 to 1,322 s each on 8 vCPUs (AMD EPYC, Intel Xeon).", "DD-RSH-CAM band edges of the host in our DFT code (9 atoms): 10 s on 16 vCPUs (AMD EPYC).", "DD-RSH-CAM relaxation of the host's own cell in our DFT code (9 atoms): 30 s on 8 vCPUs (Intel Xeon).", "DD-RSH-CAM band edges of the host in our DFT code (9 atoms): 13 s on 8 vCPUs (AMD EPYC).", "HSE06 single point of a reference in our DFT code, 2 runs (2 to 32 atoms): 7 to 44 s each on 8 vCPUs (AMD EPYC).", "r²SCAN single point, with a search for lower states, in our DFT code, 5 runs (72 atoms): 38 to 268 s each on 8 vCPUs (AMD EPYC, Intel Xeon).", "r²SCAN single point of a reference in our DFT code, 2 runs (2 to 32 atoms): 3 to 7 s each on 8 vCPUs (AMD EPYC)."]}